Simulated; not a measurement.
{"formula": "KSr2TaO5", "space_group": "Immm", "property": "band gap under pressure", "method": {"name": "r²SCAN, from cells of slightly less and more volume with the shape and atoms relaxed, at 0 K", "program": "our DFT code", "known_error": "In our tests of r²SCAN on nine mostly stiff crystals without moments, the gap's dE/d ln V was on average 1.0 eV from the measured one and its dE/dP 7 meV per GPa, though a soft crystal's error per GPa can be many times that."}, "notes": ["The slopes leave out spin–orbit coupling, which can change them.", "The remaining notes are on the crystal's structure and ground state.", "In a wide-gap oxide of Ti, V, Nb, Ta, Mo or W, the gap in r²SCAN is typically 0 to 15% below the measured edge of absorption, by our tests."], "caution": "Some of these results are doubtful; see the notes after them.", "structure": {"cell": {"a": 3.993, "b": 6.188, "c": 11.526}, "sites": [["K", "2a", 0, 0, 0], ["Sr", "4j", 0.5, 0, 0.2766], ["Ta", "2c", 0.5, 0.5, 0], ["O", "2d", 0.5, 0, 0.5], ["O", "8l", 0, 0.2179, 0.3721]], "relaxed_in": "r²SCAN", "starting_structure": "a calculated one from the Alexandria database"}, "values": {"gap_slope_with_pressure_meV_per_GPa": 5.8, "gap_slope_with_log_volume_eV": -0.6, "least_direct_gap_slope_with_log_volume_eV": -0.49, "hydrostatic_bulk_modulus_GPa": 104}, "ground_state": {"method": "r²SCAN", "program": "our DFT code", "energy_above_hull_meV_per_atom": 4, "band_gap_eV": 3.91, "band_gap_with_spin_orbit_eV": 3.81, "magnetic_order": "none"}, "repeats": [{"of": "a calculation under pressure", "report": ["This is VASP's calculation of the response to pressure, in r²SCAN, after the crystal was relaxed again.", "Under pressure: with 2% less and more volume (steps of 0.02 in ln V), and the shape and atoms relaxed, the pressure changes by +2.17 and −1.98 GPa, which is a bulk modulus of 104 GPa.", "The r²SCAN gap changes by +11 meV when squeezed and by −13 meV when stretched, so dE/d ln V is −0.58 eV and dE/dP is 5.6 meV per GPa.", "The least direct gap changes by +8 meV when squeezed and by −11 meV when stretched, so its dE/d ln V is −0.47 eV and its dE/dP is 4.6 meV per GPa.", "To allow for noise, this repeat takes a kink 1.5 times as large as a first run would. It may leave a strained cell's shape less fully relaxed, and doesn't refine its search for the band edges."], "run_times": {"this_calculation": ["The learned potential PET-OMat, finite-difference Hessian to precondition DFT's relaxation, 4 runs (9 atoms): 10 to 11 s each on 4 vCPUs (AMD EPYC), summing to 42 s."]}}], "notes_on_the_results": {"notes": ["With 2% less and more volume (steps of 0.02 in ln V), and the shape and atoms relaxed, the pressure changes by +2.17 and −1.97 GPa, which is a bulk modulus of 104 GPa. Each 1% of volume changes a by 0.31%, b by 0.49% and c by 0.20%.", "The r²SCAN gap changes by +11 meV when squeezed and by −13 meV when stretched, so dE/d ln V is −0.60 eV and dE/dP is 5.8 meV per GPa.", "The least direct gap changes by +8 meV when squeezed and by −11 meV when stretched, so its dE/d ln V is −0.49 eV and its dE/dP is 4.8 meV per GPa.", "A slope of under 1 eV in the volume is within the method's error, so even its sign is unsure."]}, "run_times": {"this_property": ["Our DFT code, r²SCAN relaxation in a fixed cell, 6 runs (9 atoms, 300 k-points): from 4 s (2 steps) to 13 s (4 steps) on 16 vCPUs, summing to 58 s.", "Our DFT code, r²SCAN single point with band energies, 3 runs (9 atoms): from 4 s (72 k-points, bands at 32 k-points) to 6 s (64 k-points, bands at 60 k-points) on 4 vCPUs (AMD EPYC), summing to 15 s.", "Together these used 16 vCPU-minutes."]}}